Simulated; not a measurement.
{"formula": "Ag2CdSiSeS3", "space_group": "Cm", "property": "large polarons", "method": {"name": "r²SCAN, by Fröhlich's model and Feynman's solution of it, from the band masses, the Born charges and the vibrations at Γ", "program": "dft", "known_error": "In our tests on six simple semiconductors and halides, the electrons' coupling lay within 20% of the value that follows from measurements in five (listed by Devreese, arXiv:cond-mat/0004497) and was half of it in CuCl (whose measured phonon we took from memory), and holes, edges of d or f bands and compounds of Pb, Bi or Po weren't tested."}, "notes": ["Spin–orbit coupling is left out. Where an edge is made of the levels of Se, other than s levels, it can change that carrier's mass severalfold, and the other values change with the mass.", "Masses are in electron masses, at the polar phonons' energy from each band edge, and α is the Fröhlich coupling. The model leaves out short-range forces, which can trap a carrier whatever its α.", "Here k is in the reciprocal vectors of the cell that is given.", "The remaining notes are on the crystal's structure and ground state.", "r²SCAN puts Cu's and Ag's filled d levels too high, so such a compound's gap is typically 0.6 to 1.1 eV too narrow, and can close."], "caution": "Some of these results are doubtful; see the notes after them.", "structure": {"cell": {"a": 8.005, "b": 7.876, "c": 7.055, "beta": 124.02}, "sites": [["Ag", "4b", 0, 0.2284, 0], ["Cd", "2a", 0.4811, 0, 0.4862], ["Si", "2a", 0.9773, 0, 0.4823], ["Se", "2a", 0.321, 0, 0.7285], ["S", "2a", 0.8676, 0, 0.6972], ["S", "4b", 0.3756, 0.2827, 0.2621]], "relaxed_in": "r²SCAN", "starting_structure": "a calculated one from the Open Quantum Materials Database"}, "values": {"electron_frohlich_coupling": 0.556, "electron_polaron_binding_meV": 16, "electron_polaron_mass_m_e": 0.22, "hole_frohlich_coupling": 1.38, "hole_polaron_binding_meV": 40, "hole_polaron_mass_m_e": 1.5, "mean_longitudinal_polar_phonon_meV": 29}, "ground_state": {"method": "r²SCAN", "program": "dft", "energy_above_hull_meV_per_atom": 25, "magnetic_order": "none"}, "notes_on_the_results": {"notes": ["ε∞ is 6.16 and ε₀ is 9.33, and 1/ε∞ − 1/ε₀, as a mean over directions, is 0.0548. The longitudinal polar modes that screen most lie between 17 and 64 meV. One mean stands for them only roughly.", "Electrons, at Γ: the conductivity mass is 0.20, and α uses ⟨√m⟩² = 0.20. Summed over the polar modes, α is 0.56, and with a mean phonon of 29 meV the length √(ħ/2mω) is 26.1 Å. The polaron is bound by 16.0 meV, and its mass is 0.22.", "Holes, at a point near k = (0.91, 0, −0.25): the conductivity mass is 1.1, and α uses ⟨√m⟩² = 1.3. Summed over the polar modes, α is 1.38, and with a mean phonon of 29 meV the length √(ħ/2mω) is 10.2 Å. The polaron is bound by 40.3 meV, and its mass is 1.5. With the band's anisotropy, the coupling is taken to add to the polaron's mass as α = 1.78 would in a round band. By direction and band, the masses run from about 0.55 to 5.0 or more, so one mass stands for them only roughly. At 0.32 Å⁻¹ from this edge the band is still within 0.01 eV of it, where even the heaviest fitted mass would put it 0.08 eV away. So these carriers are heavier along that way than the model takes them to be, and their values are rough. Another valley at Γ, 0.14 eV further from the gap, is left out.", "With so narrow a calculated gap, ε∞ and a light band's mass can be far off, and the polarons' values with them."]}, "run_times": {"this_property": ["r²SCAN DFPT Γ-point phonons, permittivity and Born charges with their ground state (8 atoms, 128 k-points, further k-points of its own for the field's response): 75 s on 16 vCPUs (AMD EPYC).", "r²SCAN single point with band energies, 4 runs (8 atoms, 60 k-points): from 9 s (bands at 5 k-points) to 25 s (bands at 105 k-points) on 4 vCPUs (AMD EPYC), summing to 57 s.", "r²SCAN single point with band energies (8 atoms, 60 k-points, bands at 197 k-points): 20 s on 16 vCPUs (AMD EPYC).", "Together these used 29 vCPU-minutes."]}}